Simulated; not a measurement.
{"film": "amorphous In–Ga–Zn oxide (In:Ga:Zn = 2:1:1)", "defect": "an oxygen vacancy", "method": "Plane-wave PAW DFT in VASP 6.6.1, with the potentials In_d, Ga_d_GW, Zn, O and H, at 450 eV, in a periodic amorphous cell of about 72 metal atoms, made self-consistent at the one k-point (¼, ¼, ¼). Each run begins with a rough one in PBEsol, which in a charged cell gives a BRMIX warning, as it starts from neutral atoms. Every run is a single point at a structure that r²SCAN relaxed in our DFT code, in a cell that a learned potential had quenched. A defect's structure is a minimum from a search about one site. It needn't be the lowest there, nor its charge the stable one. The cell has one defect for about 100 O, and a uniform background cancels any charge. Its O are matched to the perfect film's by the least movement, which also names any vacant site, and a distance from the defect is from the nearest of that site and its H. r²SCAN and LAK are meta-GGAs, and HSE06 is a screened hybrid. A quadrupole coupling, as NMR sees it, is C_Q = eQV_zz/h, where V_zz is the largest principal value in size of the electric field gradient at the nucleus, with the atoms at rest and no spin. η is that tensor's asymmetry, from 0 to 1, and near 1 the sign of C_Q means little. Q is 2.85783 for ²H, −25.58 for ¹⁷O, 772 for ¹¹⁵In, 107 for ⁷¹Ga and 122 for ⁶⁷Zn, in mb (Pyykkö, Mol. Phys. 116, 1328, 2018), the last good to 8%. The cores are frozen, so their polarisation is left out. The atoms described are any H, any hydroxyl's O, the nearest metal to any H on metal and, where electrons are trapped, the nearby metal or pair of metals whose spheres gain most s electrons in r²SCAN. Beside an H, those must also match the metals that hold the electrons in our DFT code. If that leaves no O or no metal, the most changed one is added, which is that within 4 Å whose 1s level the defect moves most, up or down. In, Ga and Zn count as bonded to O within 2.65, 2.35 and 2.5 Å, and to H within 2.45, 2.2 and 2.25, and H to O within 1.3.", "film's_making": "The film is modelled by 8 cubic, periodic and stoichiometric cells of 171 atoms, with no surface and no hydrogen of their own. A learned potential cooled each from a melt, at 10 K/ps from 1,900 to 700 K, at no pressure. r²SCAN relaxed the cells to zero pressure, though a cube keeps a shear stress of about 1 GPa, and aged them: it put a vacancy (neutral, and +2) or a proton at each O, or a hydride beside each metal atom, relaxed, undid that and relaxed again, and kept any form that was over 0.04 eV lower with no O–O or metal–metal bond. A wider search can still find lower ones. A sputtered or ALD film isn't made so, and its structure may differ.", "known_errors": "Against PySCF's r²SCAN with all electrons in 11 small molecules, the gradients at In, Ga and Zn were on average 10 to 12% too small with the usual potentials, and 2 to 4% with semicore ones, which free the next s and p shells. With either they were about 4% too small at O, and 3% too large at H. In four cells of amorphous InGaZnO₄, semicore potentials raised In's by 10%, Ga's by 9% and Zn's by 4%. No value here is corrected for that. In five defects' cells with the usual potentials, a cutoff of 600 eV or four k-points moved an element's in r²SCAN by under 1% on average. No larger cell was tried, and no second code has repeated a film.", "lab_check": "Against seven measured couplings of Zn, Ga and O in crystalline oxides and hydroxides, r²SCAN's median miss was 20%, which misses our bar of 15%, LAK's 20% and HSE06's 18%. r²SCAN's were 20 to 26% too small at three Ga, 43% at the one Zn, and up to 17% too large at three O. With semicore potentials, which we tried afterwards, its median miss was 18%. We found none at In or H, or in a film.", "series": "Quadrupole couplings: oxygen vacancies in amorphous In–Ga–Zn oxide (In:Ga:Zn = 2:1:1)", "cell": {"name": "cell 1, site 144", "atoms_with_no_defect": "In36 Ga18 Zn18 O99", "side_Å": 13.07, "film's_density_g/cm³": 6.1}, "charge": "0", "metals_about_the_vacant_site_in_the_perfect_film": "In3Zn", "atoms_within_4_Å_of_the_defect_or_described_below,_by_their_numbers_in_this_cell,_xyz_in_Å": "the vacant site: 0.00 0.00 0.00; Zn 55: 0.46 0.70 -1.48; In 17: -1.66 -0.59 -0.50; In 20: -0.83 1.61 1.28; In 3: 1.87 -1.59 0.82; O 101: -1.91 0.02 2.10; O 133: 0.55 -0.66 -2.86; O 88: 0.97 2.62 1.21; O 120: 2.13 1.70 -1.44; O 113: -1.90 -2.51 0.14; O 123: 0.57 -1.89 2.46; O 87: 2.88 -1.31 -1.04; O 137: -0.80 1.83 -2.69; O 155: 2.91 -0.04 1.75; O 127: -3.37 0.61 0.06; Zn 57: 1.41 -2.36 -2.15; O 131: -2.27 -0.98 -2.47; O 108: 1.10 -3.33 -0.26; O 80: -1.67 3.11 0.09; Zn 68: -1.17 -1.35 3.27; Zn 54: -0.85 3.38 -1.55", "nuclei": [{"nucleus": "¹⁷O of atom 155", "is": "the most changed O within 4 Å", "neighbours_(and_how_many_O_each_metal_has)": "Ga at 1.82 Å (4 O), In at 2.08 Å (5 O), In at 2.23 Å (6 O)", "from_the_defect_Å": 3.39, "in_the_perfect_film": "Ga at 1.82 Å (4 O), In at 2.11 Å (5 O), In at 2.23 Å (6 O)", "moved_from_there_Å": 0.02, "in_the_perfect_film_in_r²SCAN": {"C_Q_MHz": 4.41, "η": 0.5}, "C_Q_MHz": {"r²SCAN": 4.06, "LAK": 3.75, "HSE06": 4.3}, "η": {"r²SCAN": 0.63, "LAK": 0.64, "HSE06": 0.62}}, {"nucleus": "¹¹⁵In of atom 17", "is": "a metal with a share of the trapped electrons", "neighbours": "O at 2.03, 2.10 and 2.16 Å; nearest metal Zn at 2.67 Å", "from_the_defect_Å": 1.83, "in_the_perfect_film": "O at 2.00, 2.07, 2.09, 2.13 and 2.56 Å; nearest metal In at 3.13 Å", "moved_from_there_Å": 0.33, "s_electrons_gained_in_r²SCAN": 0.1, "in_the_perfect_film_in_r²SCAN": {"C_Q_MHz": -156, "η": 0.86}, "C_Q_MHz": {"r²SCAN": -220, "LAK": -230, "HSE06": -236}, "η": {"r²SCAN": 0.43, "LAK": 0.42, "HSE06": 0.44}}], "other_atoms_within_4_Å": {"columns": "the atom (and its neighbours), its distance from the defect in Å, C_Q in MHz in the perfect film in r²SCAN, the same here in r²SCAN, LAK and HSE06, and η here in r²SCAN", "rows": ["Zn 55 (3 O, was 4 O) 1.71 -13.6 15.8 16.3 16.4 1.00", "In 20 (4 O, was 5 O) 2.22 -207 -249 -245 -263 0.81", "In 3 (5 O) 2.59 254 393 389 414 0.14", "O 101 (InGaZn, was In2GaZn) 2.84 3.70 4.66 4.37 4.86 0.53", "O 133 (InGaZn2) 2.99 2.88 2.61 2.40 2.77 0.90", "O 88 (In2Ga) 3.04 4.33 4.46 3.96 4.76 0.52", "O 120 (In3Zn) 3.08 1.78 1.64 1.55 1.69 0.52", "O 113 (In3) 3.15 5.08 5.26 4.78 5.59 0.31", "O 123 (In2Zn) 3.15 5.93 6.41 5.96 6.69 0.25", "O 87 (In2Zn2) 3.33 -2.31 -2.33 -2.18 -2.55 0.74", "O 137 (GaZn2) 3.35 -4.71 3.78 -3.57 4.00 1.00", "O 127 (In2Ga) 3.42 4.45 4.98 4.67 5.14 0.32", "Zn 57 (5 O) 3.49 -8.5 9.4 9.7 9.5 0.50", "O 131 (In2Ga) 3.50 4.89 4.65 4.31 4.88 0.32", "O 108 (In2GaZn) 3.51 2.18 2.35 2.18 2.54 0.61", "O 80 (InGaZn) 3.54 5.57 5.42 5.00 5.64 0.12", "Zn 68 (4 O) 3.72 -8.4 -6.4 -6.5 -6.7 0.69", "Zn 54 (3 O) 3.81 57.3 56.8 57.4 57.5 0.38"]}, "run_times": ["r²SCAN ground state, with core levels and field gradients, in VASP, 2 runs (170 to 171 atoms): 657 to 925 s each on 16 vCPUs (AMD EPYC, Intel Xeon).", "LAK ground state, with core levels and field gradients, in VASP (170 atoms): 1,027 s on 16 vCPUs (Intel Xeon).", "HSE06 ground state, with core levels and field gradients, in VASP (170 atoms): 1,922 s on 16 vCPUs (Intel Xeon)."]}